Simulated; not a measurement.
{"formula": "Li2CrVO4", "space_group": "C2/m", "property": "magnetocrystalline anisotropy and orbital moments", "method": {"name": "r²SCAN with spin–orbit coupling, in the projected form, by second variation, without the spins' canting", "program": "dft", "known_error": "Our tests hardly cover such a crystal, and so don't give its error. r²SCAN has no unique form for spins that can tilt. On 60 random magnets with small cells, in the DFT code but with older PAW data and coarser k-meshes, the spin–orbit part in its multicollinear form, which we trust less, differed from the projected form's by a median of 21%, and had the other sign for 6."}, "notes": ["These values belong to the calculated collinear order, which may well not be the real one, and another order would have others.", "In the calculated order, spins are opposed in all of the Cr–V pairs at 2.91 Å and in none of the Cr–Cr pairs at 2.91 Å. The real crystal's pattern can be another.", "The anisotropy is for 0 K, and includes the dipolar energy. We haven't tested the orbital moments against measurements.", "The remaining notes are on the crystal's structure and ground state.", "In our tests on oxides, the gap in r²SCAN with a U missed measured ones by 0.5 eV on average, and was about as often too wide as too narrow.", "r²SCAN+U can choose the wrong magnetic order, or give one to a crystal that really has none."], "caution": "Some of these results are doubtful; see the notes after them.", "structure": {"cell": {"a": 9.76, "b": 2.914, "c": 5.042, "beta": 99.41}, "sites": [["Li", "4i", 0.2511, 0, 0.7587], ["Cr", "2a", 0, 0, 0], ["V", "2d", 0, 0.5, 0.5], ["O", "4i", 0.1142, 0, 0.3703], ["O", "4i", 0.3852, 0, 0.1223]], "relaxed_in": "r²SCAN+U (U = 1 eV on Cr and 1 eV on V)", "starting_structure": "a calculated one from the Materials Project"}, "values": {"anisotropy_constant_MJ_per_m3": 0.17, "anisotropy_energy_meV_per_magnetic_atom": 0.038, "easy_axis": "b", "hard_axis": "[0.29 0 1]", "direction_is_clear_of_the_known_error": false, "spin_magnetisation_T": 0.16, "orbital_moments_μB": {"spins along b": {"Cr": -0.021, "V": -0.036}, "spins along [1 0 −0.86]": {"Cr": -0.022, "V": -0.029}}}, "ground_state": {"method": "r²SCAN+U", "program": "dft", "energy_above_hull_meV_per_atom": 2, "magnetic_order": "ferrimagnetic", "kind_of_order_is_decided_in_this_method": false}, "notes_on_the_results": {"notes": ["These values may be far off, even in sign, since it is an insulator whose V has 2 of one spin's d orbitals, and none of the other's, over 80% full.", "Spin–orbit coupling is added to the collinear state by second variation. In r²SCAN the spin moments within atomic spheres are Cr 2.36, V −1.46 μB. This calculation leaves out the U, so its moments and gap differ from the ground state's. The magnetic atoms are taken to be those of Cr and V. Without spin–orbit coupling, and on a rough k-mesh, the gap is about 0.6 eV.", "The easiest direction comes out as b. Spins along [1 0 −0.86] cost 0.0384 meV per magnetic atom more, and along [0.29 0 1], the hardest, 0.0792. The barrier between the first two is K = 0.174 MJ/m³. K is less than semilocal functionals usually miss by in an insulator, so which direction is easier isn't settled.", "In meV per magnetic atom, the energy along [1 0 −0.86] less that along b is made of +0.0142 from spin–orbit coupling in second variation and +0.0242 from the dipolar fields between the atoms (without a sample's shape). Half the change in each element's spin–orbit energy is Li +0.0000, Cr −0.0161, V +0.0294, O +0.0008. That splits what two elements cause together equally between them, and would add up to the first part if second order were exact.", "Orbital moments are means over a site's atoms, projected on orthogonalised (Löwdin) atomic orbitals, in second variation, and positive where parallel to the atom's spin.", "The anisotropy field 2|K|/M would be 2.65 T and the hardness 2.84, but no field, magnetic hardness or energy product is given as a value, since K's sign isn't settled.", "The dipolar part is summed over the spin density of the run without spin–orbit coupling. It leaves out each atom's field on itself, taking an atom to be all the points that lie nearest to it. With touching spheres as the atoms, it would be +0.0229 meV per magnetic atom, in place of +0.0242.", "In its projected form, r²SCAN sees the spin density only along the direction that is being tested, so a tilt of the spins away from that direction has no exchange field. Symmetry lets the spins cant when they lie along some of these directions. The projected form leaves out the energy of that canting, which can exceed the whole anisotropy, and reverse its sign. Second variation in the multicollinear form, which includes canting but can also give an ion a false anisotropy, above all one of spin ½, would make the whole energy along [1 0 −0.86] less that along b +0.0248 meV per magnetic atom, in place of +0.0384.", "The finest k-mesh has 1,800 points, with a smearing of 0.05 eV. The directions are compared by their free energies at that smearing. The PAW data and the cutoff, of 594 eV, are the defaults of the DFT code.", "The remaining notes are on the crystal's structure and ground state.", "The magnetic order is undecided, since the lowest states are too close to rank with confidence."]}, "run_times": {"this_property": ["r²SCAN single point, 2 runs (8 atoms, spin-polarised): 11 s (128 k-points) and 13 s (225 k-points) on 4 vCPUs (Intel Xeon).", "NumPy and SciPy, dipolar sum over the spin density: 3 s on 4 vCPUs (Intel Xeon).", "r²SCAN single point with force-theorem magnetic anisotropy, continued from the converged state, 2 runs (8 atoms, 225 k-points, 1,800-point k-mesh for the non-self-consistent bands, spin-polarised): 1.9 to 2.3 min each on 4 vCPUs (Intel Xeon).", "Together these used 19 vCPU-minutes."]}}